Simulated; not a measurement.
{"compound": "Y(C11H21Si2)3", "formula": "C33H63Si6Y", "g_per_mol": 717.3, "ligands_with_charges_guessed_from_their_bond_lengths": {"C11H21Si2": "C[Si](C)(C)c1cc[c-]([Si](C)(C)C)c1, bound by 5 C"}, "crystal": "The start is a measured structure (at 173 K, Coles et al., 2012, doi:10.1021/om2009364; COD 4077884). As it's used here, it's in P2_1/c and is made of molecules, with 4 C33H63Si6Y in a primitive cell.", "method": "Plane-wave PAW DFT in VASP 6.6.1, at 520 eV, without spin–orbit coupling. rev-vdW-DF2 relaxed the crystal, with its cell and in its starting symmetry unless a mode at Γ proved clearly unstable, and the free molecule. r²SCAN-D4, r²SCAN+rVV10 and, in all but the dearest crystals, PBE0-D4 are single points on those structures. The compound is taken to stay this crystal and to evaporate whole: melting, other crystal forms, the loss of a ligand and decomposition weren't calculated, so a value doesn't show that it can be sublimed. Each molecule is in a cube that keeps it over 9 Å from its images, with a dipole correction. The crystal's k-mesh is 2×1×1 for its energies, in a primitive cell of 13.5×17.3×18.8 Å, and repeats over at least 10.5 Å for its relaxation. PBE0's exact exchange is cut off at 7 Å in both phases. No larger or smaller molecule was tried in the vapour. Its vibrations weren't calculated, so it has no vapour pressure, and the crystal's stability is untested.", "known_errors": ["In a check against measurements, rev-vdW-DF2 met our marks for enthalpies and temperatures, but missed our mark for changes between like compounds. They're mostly halides, carbonyls, cyclopentadienyls and β-diketonates, with no amide or alkoxide. Some vibrations, single points and gases' shapes were redone after its first scores.", "On 69 measured crystals the enthalpy's mean error was 13% in rev-vdW-DF2, 13% in r²SCAN-D4, 19% in r²SCAN+rVV10 and 11% in PBE0-D4, with biases of +8%, +3%, +17% and +3%. Part of that is the measurements', as two of one compound differ by 13% on average, in the 39 that have several. In rev-vdW-DF2 the change between 92 like pairs was off by 14 kJ/mol (81% of its mean size), with the right sign in 40 of the 53 changes of 10 kJ/mol or more.", "On 29, the kelvins at which a measured pressure is reached were off by 8%, 12%, 8% and 12%, in that order of methods, and the pressures by a mean 1.0, 1.6, 1.0 and 1.7 powers of ten. For the 16 metal-organics, hypothetical packings included, log10 of the calculated pressure over the measured one averaged +1.2, +1.9, +0.1 and +2.4, and 9 M(acac)3's entropies of sublimation were 12 to 20% too high, which r²SCAN+rVV10's high enthalpies offset.", "Hypothetical packings were off by 24% in 25 enthalpies and 15% in 6 temperatures, in rev-vdW-DF2. The worst temperature, ZrBr4's, was off by -44%.", "A second DFT program, our DFT code, repeated 44 early crystals' static energies on the same structures. It differed by a mean 1.5% in r²SCAN+rVV10, but was always lower in rev-vdW-DF2: by 4 to 7% for compounds with carbon, and by up to 18% for halides.", "In small crystals, 680 eV (six tested) or finer grids (five) moved the static energies by 0.6% at most. Another 3 Å on the least vacuum and the mesh's least repeat (eleven) moved them by up to 0.3%, or 2% in SbI3. A larger cell for the vibrations moved six crystals' entropies by up to 1.6%, and their lowest optical modes by up to 7%, but in 39 whose first cell had forces of over 0.04 eV/Å it moved the entropy by up to 6%, and in 17 of those a low mode by 10 to 58%. ", "For a random 30 early molecules of over 35 atoms, a longer search of the gas's shapes, from another seed, gained at most 0.6 kJ/mol (0.3% of the static energy). "], "spin": {"net_unpaired_electrons": "0", "about": "No other spin of the crystal's own molecule was calculated."}, "sublimation": [{"change": "Y(C11H21Si2)3, crystal → Y(C11H21Si2)3, gas", "static_energy_kJ_per_mol": {"rev-vdW-DF2": 181.2, "r²SCAN-D4": 153.1, "r²SCAN+rVV10": 178.0, "PBE0-D4": 153.4, "range": "28.1 kJ/mol, 17% of their mean size"}, "enthalpy_at_298_K_kJ_per_mol_guessed_as_2RT_less": {"rev-vdW-DF2": 176.3, "r²SCAN-D4": 148.1, "r²SCAN+rVV10": 173.1, "PBE0-D4": 148.4, "range": "28.2 kJ/mol, 17% of their mean size"}}], "parts_of_the_first_static_energy_kJ_per_mol": {"parting_the_rigid_molecules_in_rev-vdW-DF2": 191.4, "their_relaxing_in_the_gas_in_rev-vdW-DF2": -10.2, "the_D4_term_of_r²SCAN-D4": 121.1, "the_D4_term_of_PBE0-D4": 192.1}, "in_rev-vdW-DF2": {"mean_bonds_Å": {"measured": {"Y–C": 2.708}, "relaxed_crystal": {"Y–C": 2.704}, "gas": {"Y–C": 2.708}}, "crystal": {"density_g_per_cm3": 1.174, "short_contacts_between_molecules_Å": {"C···H": 2.7, "H···H": 2.26, "C···C": 3.48}, "space_group": "P2_1/c", "hall_symbol": "-P 2ybc", "cell_Å_and_degrees": [17.251, 13.511, 18.808, 90.0, 112.182, 90.0], "fractional_sites": "Y 0.7482 0.4171 0.7994; Si 0.8340 0.1270 0.8746; Si 0.9896 0.4363 0.7759; Si 0.5206 0.2546 0.7064; Si 0.6694 0.5631 0.5876; Si 0.6818 0.4054 0.9980; Si 0.8196 0.7121 0.8736; C 0.7853 0.1136 0.9483; C 0.7732 0.0555 0.7847; C 0.9428 0.0734 0.9157; C 0.0934 0.3856 0.8434; C 0.9625 0.3827 0.6770; C 0.0010 0.5751 0.7743; C 0.5582 0.1442 0.7721; C 0.4596 0.2108 0.6054; C 0.4522 0.3353 0.7402; C 0.6131 0.6727 0.6073; C 0.7826 0.5932 0.6085; C 0.6141 0.5262 0.4838; C 0.6007 0.3047 0.9640; C 0.7841 0.3547 0.0679; C 0.6436 0.5006 0.0508; C 0.7764 0.8092 0.9207; C 0.9319 0.6918 0.9384; C 0.8146 0.7618 0.7786; C 0.8729 0.3363 0.9147; C 0.9106 0.4146 0.8903; C 0.6798 0.2894 0.6850; C 0.7141 0.3649 0.6542; C 0.6367 0.5036 0.8454; C 0.6709 0.5794 0.8146; C 0.8751 0.2950 0.7979; C 0.6012 0.4286 0.6736; C 0.7707 0.5311 0.9284; C 0.8491 0.2603 0.8569; C 0.9122 0.3906 0.8164; C 0.6091 0.3282 0.6987; C 0.6657 0.4537 0.6471; C 0.6989 0.4716 0.9172; C 0.7558 0.5975 0.8658; H 0.7689 0.0358 0.9531; H 0.7280 0.1581 0.9348; H 0.8300 0.1371 0.0052; H 0.7749 0.9760 0.7986; H 0.8008 0.0637 0.7407; H 0.7070 0.0774 0.7589; H 0.9421 0.9942 0.9295; H 0.9805 0.1124 0.9690; H 0.9749 0.0818 0.8754; H 0.1460 0.4081 0.8272; H 0.0919 0.3040 0.8448; H 0.1068 0.4120 0.9024; H 0.0103 0.4019 0.6537; H 0.9021 0.4116 0.6367; H 0.9583 0.3013 0.6780; H 0.0569 0.5932 0.7619; H 0.0100 0.6084 0.8304; H 0.9471 0.6116 0.7304; H 0.5092 0.1188 0.7921; H 0.6142 0.1613 0.8234; H 0.5737 0.0815 0.7423; H 0.4003 0.1747 0.5994; H 0.4462 0.2739 0.5654; H 0.4974 0.1573 0.5878; H 0.3937 0.2959 0.7327; H 0.4350 0.4048 0.7072; H 0.4825 0.3541 0.8016; H 0.6130 0.7348 0.5692; H 0.6425 0.6995 0.6667; H 0.5471 0.6548 0.5962; H 0.7909 0.6700 0.5929; H 0.8095 0.5438 0.5772; H 0.8195 0.5839 0.6702; H 0.6296 0.5765 0.4449; H 0.5456 0.5279 0.4675; H 0.6318 0.4505 0.4741; H 0.5993 0.2622 0.0136; H 0.6130 0.2522 0.9247; H 0.5376 0.3358 0.9339; H 0.7776 0.3365 0.1225; H 0.8350 0.4095 0.0807; H 0.8035 0.2866 0.0470; H 0.6330 0.4664 0.0998; H 0.5842 0.5343 0.0127; H 0.6896 0.5607 0.0734; H 0.7692 0.7782 0.9721; H 0.7147 0.8365 0.8821; H 0.8192 0.8732 0.9392; H 0.9387 0.6723 0.9974; H 0.9677 0.7607 0.9423; H 0.9629 0.6336 0.9177; H 0.7505 0.7815 0.7401; H 0.8399 0.7097 0.7479; H 0.8526 0.8298 0.7886; H 0.8642 0.3331 0.9691; H 0.9359 0.4819 0.9228; H 0.7027 0.2136 0.6964; H 0.7679 0.3574 0.6375; H 0.5730 0.4753 0.8198; H 0.6380 0.6186 0.7610; H 0.8681 0.2539 0.7459; H 0.5523 0.4791 0.6747; H 0.8295 0.5263 0.9781"}, "gas": {"Y(C11H21Si2)3": {"search": "The learned potential OrbMol-v2 relaxed 40 shaken starts, with any groups turned, and no other isomer tried. DFT relaxed the shape that it has in the crystal's start, and the potential's lowest. They ended within 0.3 kJ/mol.", "ligand_atoms_at_bonding_distance": "Y has 15 C", "dipole_D": 0.04, "structure_Å": "Y 0.000 0.000 0.000; Si -1.352 -3.119 -2.583; Si -0.973 -2.780 3.090; Si 2.949 0.288 -3.073; Si 3.328 0.627 2.600; Si -2.166 2.322 -2.853; Si -1.787 2.661 2.819; C -1.842 -2.028 -4.037; C 0.296 -3.965 -2.923; C -2.668 -4.455 -2.392; C 0.711 -3.593 3.307; C -1.275 -1.521 4.457; C -2.292 -4.119 3.235; C 2.038 -0.723 -4.374; C 4.772 -0.188 -3.143; C 2.810 2.127 -3.454; C 2.605 -0.216 4.120; C 5.147 0.148 2.483; C 3.226 2.499 2.775; C -1.046 1.990 -4.330; C -3.729 1.280 -2.967; C -2.668 4.139 -2.905; C -2.292 4.475 2.722; C -3.314 1.652 3.262; C -0.479 2.498 4.164; C -2.302 -1.267 -0.478; C -2.209 -1.183 0.925; C 2.149 -1.388 -0.767; C 2.243 -1.304 0.635; C 0.013 2.529 -0.859; C 0.106 2.613 0.544; C -0.635 -2.665 0.202; C 2.627 0.773 -0.222; C -1.992 1.892 0.020; C -1.309 -2.189 -0.959; C -1.153 -2.049 1.377; C 2.376 -0.084 -1.331; C 2.532 0.055 1.005; C -1.301 2.064 -1.214; C -1.145 2.203 1.122; H -1.726 -2.583 -4.983; H -1.235 -1.114 -4.110; H -2.899 -1.725 -3.964; H 0.194 -4.647 -3.783; H 0.624 -4.570 -2.062; H 1.094 -3.248 -3.162; H -2.775 -5.050 -3.314; H -3.648 -4.009 -2.158; H -2.412 -5.143 -1.570; H 0.730 -4.167 4.248; H 1.529 -2.859 3.352; H 0.927 -4.298 2.488; H -1.030 -1.960 5.438; H -2.335 -1.220 4.490; H -0.671 -0.610 4.340; H -3.298 -3.696 3.082; H -2.271 -4.599 4.227; H -2.142 -4.901 2.474; H 2.312 -0.377 -5.384; H 0.944 -0.650 -4.283; H 2.310 -1.788 -4.308; H 5.195 -0.016 -4.147; H 5.359 0.401 -2.420; H 4.908 -1.252 -2.894; H 3.296 2.738 -2.677; H 1.766 2.458 -3.548; H 3.314 2.349 -4.409; H 3.008 0.245 5.037; H 2.874 -1.283 4.146; H 1.508 -0.145 4.167; H 5.698 0.435 3.394; H 5.629 0.642 1.624; H 5.258 -0.939 2.346; H 3.850 2.828 3.622; H 2.201 2.847 2.966; H 3.600 3.010 1.873; H -1.630 2.026 -5.264; H -0.555 1.007 -4.282; H -0.258 2.756 -4.408; H -4.312 1.579 -3.854; H -4.375 1.424 -2.086; H -3.512 0.207 -3.061; H -3.175 4.390 -3.851; H -1.785 4.792 -2.808; H -3.352 4.380 -2.076; H -3.082 4.622 1.968; H -1.436 5.105 2.432; H -2.672 4.840 3.690; H -3.776 2.058 4.177; H -3.077 0.596 3.453; H -4.072 1.696 2.464; H 0.307 3.261 4.046; H 0.009 1.512 4.168; H -0.934 2.649 5.156; H -3.019 -0.730 -1.097; H -2.842 -0.571 1.566; H 1.950 -2.295 -1.335; H 2.128 -2.136 1.328; H 0.803 2.787 -1.562; H 0.981 2.946 1.101; H 0.168 -3.404 0.192; H 2.862 1.836 -0.301; H -3.030 1.569 0.109"}}}, "run_times": ["r²SCAN single point on a molecule, to choose its spin, in VASP (103 atoms): 98 s on 32 vCPUs (Intel Xeon).", "rev-vdW-DF2 relaxation of a crystal and its cell in VASP (412 atoms): 5,020 s on 32 vCPUs (AMD EPYC).", "single points on a crystal, up to r²SCAN+rVV10, in VASP (412 atoms): 2,179 s on 32 vCPUs (AMD EPYC).", "single points on a crystal, up to PBE0, in VASP (412 atoms): 10,980 s on 32 vCPUs (Intel Xeon).", "rev-vdW-DF2 single point on a molecule in its crystal's shape, in VASP (103 atoms): 220 s on 32 vCPUs (Intel Xeon).", "a search of a molecule's shapes, with the learned potential OrbMol-v2 (103 atoms): 1,004 s on 8 vCPUs (AMD EPYC).", "rev-vdW-DF2 relaxation of a molecule in VASP, 2 runs (103 atoms): 1,419 to 3,348 s each on 32 vCPUs (AMD EPYC).", "single points on a molecule, up to r²SCAN+rVV10, in VASP (103 atoms): 840 s on 32 vCPUs (Intel Xeon).", "single points on a molecule, up to PBE0, in VASP (103 atoms): 526 s on 32 vCPUs (AMD EPYC)."]}